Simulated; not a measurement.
{"formula": "Ba3Sc2S6", "space_group": "I4/mmm", "property": "infrared spectrum", "method": {"name": "r²SCAN+rVV10, from the harmonic vibrations at Γ and the Born charges, with the response to a field in r²SCAN", "program": "dft", "known_error": "In our tests of r²SCAN on 200 measured infrared and Raman lines of 41 crystals, half of the frequencies were within 1.6% and nine in ten within 7%, soft ones worst, but no intensity was compared with a measurement."}, "notes": ["By symmetry, the optical modes are 4A1g + B1g + 5Eg, seen in Raman spectra alone; 4A2u + 5Eu, seen in infrared spectra alone; and B2u, seen in neither.", "Only a few kinds of bond are examined in naming a mode's motion, so it may also stretch others.", "The lines are at their harmonic, transverse frequencies. Stability away from Γ wasn't calculated. Intensities are areas, averaged over directions and for a mole of the formula as it's written. A relative one has the largest as 100, and is null where symmetry forbids the line. Brackets give the direction of the field that is absorbed. Only the main shares of the kinetic energy are given.", "The remaining notes are on the crystal's structure and ground state.", "The gap in r²SCAN+rVV10 is typically 20 to 30% too narrow, by our tests."], "caution": "The crystal's structure or ground state is in some doubt; see the notes after the results.", "structure": {"cell": {"a": 4.927, "c": 24.814}, "sites": [["Ba", "2a", 0, 0, 0], ["Ba", "4e", 0, 0, 0.1758], ["Sc", "4e", 0, 0, 0.3971], ["S", "4e", 0, 0, 0.301], ["S", "8g", 0, 0.5, 0.0826]], "relaxed_in": "r²SCAN+rVV10", "starting_structure": "a calculated one from the Alexandria database"}, "values": {"infrared_active_lines": 9, "strongest_line_cm-1": 337, "its_intensity_km_per_mol": 2579, "total_intensity_km_per_mol": 6258, "highest_polar_longitudinal_frequency_cm-1": 426, "lines": [{"frequency_cm-1": 45, "symmetry": "Eg", "relative_intensity": null, "raman_active": true, "kinetic_energy": "Ba 76%"}, {"frequency_cm-1": 68, "symmetry": "Eu (⊥ c)", "relative_intensity": 6, "raman_active": false, "kinetic_energy": "Ba 94%"}, {"frequency_cm-1": 87, "symmetry": "Eu (⊥ c)", "relative_intensity": 14, "raman_active": false, "kinetic_energy": "S 70%, Ba 25%"}, {"frequency_cm-1": 90, "symmetry": "Eg", "relative_intensity": null, "raman_active": true, "kinetic_energy": "S 63%, Ba 19%, Sc 18%"}, {"frequency_cm-1": 101, "symmetry": "A1g", "relative_intensity": null, "raman_active": true, "kinetic_energy": "Ba 98%"}, {"frequency_cm-1": 113, "symmetry": "A2u (∥ c)", "relative_intensity": 2, "raman_active": false, "kinetic_energy": "Ba 84%"}, {"frequency_cm-1": 127, "symmetry": "B2u", "relative_intensity": null, "raman_active": false, "kinetic_energy": "S 100%"}, {"frequency_cm-1": 130, "symmetry": "A2u (∥ c)", "relative_intensity": 16, "raman_active": false, "kinetic_energy": "Ba 50%, S 32%, Sc 18%"}, {"frequency_cm-1": 131, "symmetry": "A1g", "relative_intensity": null, "raman_active": true, "kinetic_energy": "S 51%, Sc 49%"}, {"frequency_cm-1": 135, "symmetry": "Eu (⊥ c)", "relative_intensity": 0, "raman_active": false, "kinetic_energy": "S 51%, Sc 31%, Ba 17%"}, {"frequency_cm-1": 135, "symmetry": "Eg", "relative_intensity": null, "raman_active": true, "kinetic_energy": "S 75%, Sc 20%"}, {"frequency_cm-1": 154, "symmetry": "B1g", "relative_intensity": null, "raman_active": true, "kinetic_energy": "S 100%"}, {"frequency_cm-1": 188, "symmetry": "Eu (⊥ c)", "relative_intensity": 70, "raman_active": false, "kinetic_energy": "S 71%, Sc 24%"}, {"frequency_cm-1": 190, "symmetry": "Eg", "relative_intensity": null, "raman_active": true, "kinetic_energy": "S 75%, Sc 25%"}, {"frequency_cm-1": 229, "symmetry": "A2u (∥ c)", "relative_intensity": 7, "raman_active": false, "kinetic_energy": "S 60%, Sc 34%"}, {"frequency_cm-1": 235, "symmetry": "A1g", "relative_intensity": null, "raman_active": true, "kinetic_energy": "S 85%"}, {"frequency_cm-1": 335, "symmetry": "Eg", "relative_intensity": null, "raman_active": true, "kinetic_energy": "S 73%, Sc 27%", "motion": "stretches Sc–S"}, {"frequency_cm-1": 337, "symmetry": "Eu (⊥ c)", "relative_intensity": 100, "raman_active": false, "kinetic_energy": "S 74%, Sc 26%", "motion": "stretches Sc–S"}, {"frequency_cm-1": 390, "symmetry": "A2u (∥ c)", "relative_intensity": 28, "raman_active": false, "kinetic_energy": "S 65%, Sc 34%", "motion": "stretches Sc–S"}, {"frequency_cm-1": 413, "symmetry": "A1g", "relative_intensity": null, "raman_active": true, "kinetic_energy": "S 62%, Sc 38%", "motion": "stretches Sc–S"}]}, "ground_state": {"method": "r²SCAN+rVV10", "program": "dft", "energy_above_hull_meV_per_atom": 55, "magnetic_order": "none"}, "notes_on_the_results": {"notes": ["The Born charges, as means over directions and each element's atoms, are 2.65 for Ba, 3.63 for Sc and −2.53 for S. A line's dipole needn't follow from the mean Born charges, since their principal values run from 2.36 to 3.65 for Ba, from 2.14 to 4.38 for Sc and from −4.01 to −1.78 for S.", "The remaining notes are on the crystal's structure and ground state.", "The crystal lies 55 meV per atom above another structure of this formula, one from our own calculations in space group R-3c."]}, "run_times": {"this_property": ["r²SCAN+rVV10 finite-difference Γ-point phonons with their ground state (11 atoms, 100 k-points): 44 s on 16 vCPUs (AMD EPYC).", "r²SCAN DFPT permittivity and Born charges with their ground state (11 atoms, 100 k-points, further k-points of its own for the field's response): 26 s on 16 vCPUs (AMD EPYC).", "Together these used 19 vCPU-minutes."]}}